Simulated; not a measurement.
{"formula": "YRuIn", "space_group": "P2_1/m", "property": "orbital make-up of the electronic states", "method": {"name": "r²SCAN, with Löwdin's projections of the states", "program": "our DFT code", "known_error": "In our tests on 61 crystals, our DFT code and VASP agreed within 0.05 eV on a centre and 1 point on a share nine times in ten, but another choice of orbitals often changes a share by 10 to 60% of itself, and typically moves a centre by 0.1 eV, or by 0.3 for an early metal's d and 0.7 for a metal's p."}, "notes": ["Our DFT code projects the states on free atoms' orbitals, made orthogonal by Löwdin's method, and our own script averages over energy, so counts and shares are approximate.", "A shell's centre is the mean energy of the middle 80% of its filled states, over all its element's atoms, and its marks are the means around their 10% and 90% points. Its count includes its share of the bonds, so a formally empty shell has one too.", "Energies are from the Fermi level, and states are counted down to −12 eV, or −17 for Y 4d, In 5s and In 5p. A shell may have gaps between its marks, so its centre is a mean and needn't be a level. Weight in a distant band can pull a mark far out, and the centre too.", "Densities of states are of both spins, and are converged to about 5%, except beside narrow peaks and in dips. Those at the Fermi level are averaged over about 0.1 eV, so beside a steep edge they take in its tail.", "The rest of the states lies in shells that aren't named, such as most elements' outer s, or in no orbital, as between the atoms. Most metals' empty p shells aren't projected on, so their neighbours' counts and shares take in part of that weight.", "The d shell of Y is wide enough to take in part of the neighbours' states, so its weight in the filled states and at the Fermi level can be too high.", "These states are calculated without spin–orbit coupling, which would split In 5p."], "values": {"filled_shells": {"Y 4d": {"electrons_per_atom": 2.0, "centre_eV": -2.16, "lower_mark_eV": -5.1, "upper_mark_eV": -0.6}, "Ru 4d": {"electrons_per_atom": 7.6, "centre_eV": -1.64, "lower_mark_eV": -3.0, "upper_mark_eV": -0.7}, "In 5s": {"electrons_per_atom": 1.1, "centre_eV": -6.18, "lower_mark_eV": -7.9, "upper_mark_eV": -3.0}, "In 5p": {"electrons_per_atom": 2.0, "centre_eV": -2.8, "lower_mark_eV": -5.6, "upper_mark_eV": -0.8}}, "states_at_the_fermi_level_per_eV_per_atom": 0.61, "mean_states_per_eV_per_atom_in_ranges_from_the_fermi_level": {"−1.5 to 0 eV": 1.13, "−0.3 to 0 eV": 0.51, "0 to 0.3 eV": 0.62, "0 to 1.5 eV": 0.68}, "shares_at_the_fermi_level_percent": {"Ru 4d": 40, "Y 4d": 25, "In 5p": 22, "In 5s": 3, "the rest": 10}, "states_at_the_fermi_level_per_eV_per_atom_of_its_element": {"Y 4d": 0.46, "Ru 4d": 0.74, "In 5s": 0.06, "In 5p": 0.39}}, "structure": {"cell": {"a": 7.27, "b": 4.109, "c": 12.714, "beta": 92.06}, "sites": [["Y", "2e", 0.0386, 0.25, 0.1189], ["Y", "2e", 0.1559, 0.25, 0.4157], ["Y", "2e", 0.5428, 0.25, 0.2139], ["Ru", "2e", 0.2499, 0.25, 0.9083], ["Ru", "2e", 0.7461, 0.25, 0.422], ["Ru", "2e", 0.7595, 0.25, 0.7545], ["In", "2e", 0.1235, 0.25, 0.7007], ["In", "2e", 0.5053, 0.25, 0.5907], ["In", "2e", 0.643, 0.25, 0.9594]], "relaxed_in": "r²SCAN", "starting_structure": "a calculated one from the Alexandria database"}, "ground_state": {"method": "r²SCAN", "program": "our DFT code", "energy_above_hull_meV_per_atom": 61, "magnetic_order": "none"}, "notes_on_the_results": {"notes": ["Within 1.5 eV of the Fermi level the density of states, per eV and atom and averaged over about 0.1 eV, is highest (2.30) at −1.30 eV. It stays above half of that from −1.93 to −0.93 eV, which reaches beyond those 1.5 eV. Within 1.5 eV of the Fermi level it is lowest (0.48) at −0.35 eV."]}, "run_times": {"this_property": ["Our DFT code, r²SCAN single point with density of states (18 atoms, 135 k-points, 864-point k-mesh for the density of states): 2.0 min on 16 vCPUs (Intel Xeon)."]}}